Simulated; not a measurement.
{"material": "Be on ZnO(10-10)", "family": "contacts to zinc oxide and gallium oxide", "design": {"semiconductor": "ZnO", "face": "(10-10)", "contact": "Be"}, "name": "Be on ZnO(10-10)", "semiconductor": "ZnO", "semiconductor_face": "(10-10)", "contact": "Be", "contact_structure": "hcp", "contact_space_group": "P6_3/mmc", "spin": "none, so any magnetic order is left out", "terminating_element": null, "segregated_element": null, "method": "Periodic cells of alternating semiconductor and contact, each with two interfaces and its own orientation of the contact, which takes the strain. The learned potential PET-MAD chose each cell's endings and arrangement. Our DFT code then relaxed all but the semiconductor's middle in r²SCAN (PAW, 480 eV). A barrier joins r²SCAN's Fermi level to the bulk's HSE06 band edges through the electrostatic potential in that middle, with spin–orbit coupling in the valence edge. It and the interface energy are means of the cell's two interfaces. The interface energy is against the bulk semiconductor and the strained contact, whose strain energy is the learned potential's, at the chemical potentials given, which are in the middle of any range that is left free, and against the pure element for any added atoms. That with no reservoir has each cell at the potentials that favour it least, of those that the two crystals allow. A relaxation has settled once its forces are under 0.12 eV/Å and the next step promises under 0.03 eV, or once they are under 0.35 eV/Å and two steps have gained under 0.03 eV.", "check_against_measurements": {"summary": "This method failed its comparison with measurements on such contacts. Against published electron barriers of 28 contacts on ZnO and β-Ga₂O₃, it was 0.57 eV off (root mean square), and 0.28 eV too low on average. The difference between two contacts was 0.75 eV off, which is worse than the 0.25 eV of predicting none, as it makes barriers vary with the metal far more than measured ones do. Compounds and interface energies are unchecked. That comparison came before the search was made to favour stoichiometric faces, and a rerun of most of its cases was still worse than predicting none. The calculated gaps of ZnO and β-Ga₂O₃ are only 2.50 and 4.19 eV, against a measured 3.35 (as quoted in Allen's thesis, University of Canterbury, 2008) and 4.88 (as quoted by Mock et al., Physical Review B 96, 245205, 2017), so hole barriers are probably too low. So these values are this method's, and aren't known to be a real contact's.", "properties": {}}, "notes": ["every interface is clean and at 0 K; the search lets the outer 3 to 4 Å of each crystal mix, which for a reactive metal can take up most or all of the contact, as that may be only 11 Å thick", "the search is short and can miss the lowest arrangement, and the barriers have no image lowering or band bending", "the k-mesh is shifted to leave out the zone's centre, so states at a band's very edge aren't sampled; a negative barrier means that the Fermi level lies in the band, and its size is rough", "VASP supplied the band edges' small steps from the k-mesh to the true extrema, and the spin–orbit shift", "in choosing the cells, any more or less O than a stoichiometric face has was priced at whichever end of the semiconductor's range of chemical potentials favours it least"], "caution": "Some of these results are doubtful; see the notes after them.", "electron_barrier_eV": -0.31, "hole_barrier_eV": 2.81, "hse06_band_gap_eV": 2.5, "interface_energy_J_per_m2": -1.91, "interface_energy_with_no_reservoir_J_per_m2": -0.62, "values_are": "means over the cells", "cells_without_a_result": 0, "barrier_standard_error_eV": 0.19, "barrier_standard_error_is": "from the 0.27 eV by which such a contact's cells usually scatter", "chemical_potentials_against_the_elements_eV": {"Zn": -1.64, "O": -1.64, "Be": 0.0}, "cells": [{"contact_face": "(0001)", "contact_strains_percent": [5.7, -1.7], "area_angstrom2": 50.8, "formula": "Be83O52Zn48", "electron_barrier_eV": -0.16, "hole_barrier_eV": 2.66, "interface_energy_J_per_m2": -1.61, "rough_electron_barriers_at_the_semiconductors_upper_and_lower_faces_from_the_field_in_its_middle_eV": [-0.32, 0.0], "k_mesh": [4, 4, 1], "largest_force_eV_per_angstrom": 0.09, "relaxation_settled": true, "thickest_mixed_layer_angstrom": 2.6, "contact_atoms": 83, "contact_atoms_over_3.6_angstrom_from_the_semiconductors": 41, "structure_from_the_learned_potential": {"lattice_angstrom": [[3.239, 5.226, 0.0], [-6.478, 5.226, 0.0], [3.05, 0.722, 37.407]], "species": ["Be", "Be", "Be", "Be", "Be", "Be", "Be", "Be", "Be", "Be", "Be", "Be", "Be", "Be", "Be", "Be", "Be", "Be", "O", "Be", "O", "O", "Zn", "O", "Be", "Zn", "Zn", "O", "Be", "Be", "O", "O", "Zn", "Zn", "O", "Zn", "O", "Zn", "O", "Zn", "Zn", "O", "O", "Zn", "O", "O", "Zn", "Zn", "O", "O", "O", "Zn", "Zn", "Zn", "Zn", "O", "Zn", "O", "Zn", "O", "Zn", "O", "Zn", "O", "Zn", "O", "Zn", "O", "Zn", "O", "Zn", "O", "Zn", "O", "Zn", "O", "Zn", "O", "Zn", "O", "Zn", "O", "Zn", "O", "Zn", "O", "Zn", "O", "Zn", "O", "Zn", "O", "Zn", "O", "Zn", "O", "Zn", "O", "Zn", "O", "Zn", "O", "Zn", "Zn", "Zn", "O", "O", "O", "O", "Zn", "O", "Zn", "Zn", "O", "Be", "Zn", "O", "O", "O", "Zn", "O", "Be", "Be", "Be", "Be", "Zn", "Be", "Be", "O", "Be", "Be", "Be", "Be", "Be", "Be", "Be", "Be", "Be", "Be", "Be", "Be", "Be", "Be", "Be", "Be", "Be", "Be", "Be", "Be", "Be", "Be", "Be", "Be", "Be", "Be", "Be", "Be", "Be", "Be", "Be", "Be", "Be", "Be", "Be", "Be", "Be", "Be", "Be", "Be", "Be", "Be", "Be", "Be", "Be", "Be", "Be", "Be", "Be", "Be", "Be", "Be", "Be", "Be"], "cartesian_positions_angstrom": [[-0.958, 6.858, -16.075], [1.416, 3.308, -16.008], [-4.482, 3.941, -15.996], [-3.315, 9.978, -15.957], [-2.461, 2.931, -15.98], [1.069, 5.69, -15.982], [-0.626, 4.227, -15.968], [-2.993, 7.723, -15.944], [-0.414, 1.884, -15.954], [-4.788, 6.224, -15.881], [-2.628, 5.358, -15.776], [-0.521, 5.679, -14.401], [-1.925, 3.962, -14.248], [-1.928, 1.742, -14.148], [-0.594, 7.952, -14.123], [0.035, 2.824, -14.112], [1.453, 4.572, -13.822], [-2.964, 8.451, -13.591], [-3.512, 9.954, -13.403], [-5.191, 5.14, -13.26], [-1.41, 8.877, -13.108], [0.946, 3.324, -13.018], [-2.194, 5.705, -12.8], [-3.206, 7.446, -12.393], [-0.484, 0.672, -12.352], [0.25, 6.097, -12.223], [-1.69, 3.12, -12.181], [-5.422, 6.128, -12.02], [-4.772, 7.659, -11.886], [-1.818, 7.984, -11.77], [1.611, 3.105, -10.393], [-1.626, 8.492, -10.336], [1.535, 5.177, -10.317], [-1.51, 5.337, -10.31], [-1.589, 3.319, -10.276], [-4.89, 5.25, -10.174], [-3.214, 5.848, -9.405], [-3.193, 2.592, -9.353], [-0.077, 0.565, -9.325], [-0.01, 2.565, -9.349], [-3.272, 7.834, -9.331], [0.026, 5.844, -9.191], [-3.24, 3.245, -7.513], [-3.224, 5.222, -7.479], [-3.24, 8.449, -7.498], [0.004, 3.199, -7.496], [-3.26, 10.434, -7.422], [-0.004, 5.177, -7.36], [-4.851, 5.836, -6.565], [-1.638, 5.857, -6.527], [1.62, 5.848, -6.502], [-1.608, 7.838, -6.54], [-1.631, 2.601, -6.538], [-4.857, 7.815, -6.531], [-1.624, 5.226, -4.646], [-1.619, 3.248, -4.687], [-4.856, 5.231, -4.663], [-1.619, 8.476, -4.688], [1.621, 5.218, -4.63], [1.62, 3.239, -4.686], [-3.239, 2.62, -3.74], [0.0, 5.866, -3.74], [-3.239, 7.846, -3.74], [-3.239, 5.866, -3.74], [0.0, 2.62, -3.74], [0.0, 0.64, -3.74], [0.0, 5.233, -1.87], [0.0, 3.253, -1.87], [-3.239, 5.233, -1.87], [-3.239, 3.253, -1.87], [0.0, 0.008, -1.87], [-3.239, 8.479, -1.87], [-1.619, 2.62, -0.935], [1.619, 5.866, -0.935], [-1.619, 7.846, -0.935], [-1.619, 5.866, -0.935], [1.619, 2.62, -0.935], [-4.858, 5.866, -0.935], [1.619, 5.233, 0.935], [1.619, 3.253, 0.935], [-1.619, 5.233, 0.935], [-1.619, 3.253, 0.935], [-4.858, 5.233, 0.935], [-1.619, 8.479, 0.935], [0.0, 2.62, 1.87], [0.0, 0.64, 1.87], [-3.239, 2.62, 1.87], [0.0, 5.866, 1.87], [-3.239, 7.846, 1.87], [-3.239, 5.866, 1.87], [0.0, 0.008, 3.74], [-3.239, 8.479, 3.74], [0.0, 5.233, 3.74], [0.0, 3.253, 3.74], [-3.239, 5.233, 3.74], [-3.239, 3.253, 3.74], [1.624, 2.588, 4.626], [-4.867, 5.834, 4.717], [-1.621, 2.62, 4.634], [1.621, 5.868, 4.671], [-1.62, 7.874, 4.686], [-1.616, 5.892, 4.655], [1.555, 5.188, 6.47], [-1.58, 5.225, 6.475], [-4.864, 5.218, 6.579], [-1.592, 3.24, 6.524], [1.636, 3.213, 6.522], [-1.61, 8.466, 6.633], [-3.206, 5.869, 7.404], [0.02, 2.581, 7.397], [0.001, 5.872, 7.456], [0.049, 7.853, 7.474], [-3.247, 7.832, 7.495], [-0.049, 0.558, 7.533], [2.676, 5.234, 8.882], [-2.744, 5.297, 9.221], [-3.805, 8.9, 9.27], [0.032, 3.173, 9.298], [-2.679, 3.221, 9.371], [-0.288, 5.624, 9.424], [1.708, 6.079, 9.746], [-1.3, 2.526, 9.876], [1.375, 3.142, 9.992], [-3.813, 3.258, 10.444], [-2.761, 8.924, 10.491], [-4.65, 5.644, 10.615], [-1.965, 6.773, 10.747], [1.777, 5.997, 11.326], [-1.109, 2.342, 11.533], [0.295, 2.362, 12.297], [1.997, 3.814, 12.363], [-1.94, 3.364, 12.438], [-0.469, 7.111, 12.475], [-5.924, 5.109, 12.466], [-2.443, 8.033, 12.493], [-0.002, 4.89, 12.471], [-4.166, 6.699, 12.514], [-3.909, 4.24, 12.537], [-2.161, 5.658, 12.565], [-2.01, 9.301, 14.277], [-5.597, 6.497, 14.239], [-1.129, 2.242, 14.348], [-3.168, 3.111, 14.299], [-3.801, 7.929, 14.259], [0.638, 3.637, 14.211], [-1.402, 4.56, 14.244], [-3.494, 5.51, 14.3], [2.365, 5.097, 14.207], [0.332, 6.076, 14.287], [-1.737, 6.956, 14.323], [-5.992, 5.215, 16.056], [0.203, 2.402, 16.061], [-1.867, 3.345, 16.08], [-3.932, 4.248, 16.076], [1.961, 3.809, 16.056], [-0.095, 4.756, 16.062], [-2.165, 5.681, 16.08], [-4.23, 6.629, 16.056], [1.674, 6.187, 16.034], [-0.402, 7.13, 16.098], [-2.477, 8.064, 16.068], [-2.033, 9.306, 17.843], [-5.568, 6.476, 17.846], [-1.14, 2.223, 17.847], [-3.202, 3.152, 17.862], [-3.8, 7.89, 17.85], [0.626, 3.65, 17.843], [-1.431, 4.598, 17.85], [-3.505, 5.522, 17.867], [2.391, 5.063, 17.836], [0.341, 6.028, 17.87], [-1.73, 6.95, 17.863], [-5.992, 5.181, 19.618], [0.194, 2.4, 19.615], [-1.885, 3.369, 19.614], [-3.946, 4.252, 19.63], [1.953, 3.792, 19.624], [-0.098, 4.783, 19.633], [-2.175, 5.707, 19.649], [-4.243, 6.617, 19.646], [1.688, 6.175, 19.632], [-0.375, 7.113, 19.73], [-2.465, 8.027, 19.649]]}, "structure_relaxed_in_r2scan": {"lattice_angstrom": [[3.239, 5.226, 0.0], [-6.478, 5.226, 0.0], [3.011, 0.704, 37.439]], "species": ["Be", "Be", "Be", "Be", "Be", "Be", "Be", "Be", "Be", "Be", "Be", "Be", "Be", "Be", "Be", "Be", "Be", "Be", "O", "Be", "O", "O", "Zn", "O", "Be", "Zn", "Zn", "O", "Be", "Be", "O", "O", "Zn", "Zn", "O", "Zn", "O", "Zn", "O", "Zn", "Zn", "O", "O", "Zn", "O", "O", "Zn", "Zn", "O", "O", "O", "Zn", "Zn", "Zn", "Zn", "O", "Zn", "O", "Zn", "O", "Zn", "O", "Zn", "O", "Zn", "O", "Zn", "O", "Zn", "O", "Zn", "O", "Zn", "O", "Zn", "O", "Zn", "O", "Zn", "O", "Zn", "O", "Zn", "O", "Zn", "O", "Zn", "O", "Zn", "O", "Zn", "O", "Zn", "O", "Zn", "O", "Zn", "O", "Zn", "O", "Zn", "O", "Zn", "Zn", "Zn", "O", "O", "O", "O", "Zn", "O", "Zn", "Zn", "O", "Be", "Zn", "O", "O", "O", "Zn", "O", "Be", "Be", "Be", "Be", "Zn", "Be", "Be", "O", "Be", "Be", "Be", "Be", "Be", "Be", "Be", "Be", "Be", "Be", "Be", "Be", "Be", "Be", "Be", "Be", "Be", "Be", "Be", "Be", "Be", "Be", "Be", "Be", "Be", "Be", "Be", "Be", "Be", "Be", "Be", "Be", "Be", "Be", "Be", "Be", "Be", "Be", "Be", "Be", "Be", "Be", "Be", "Be", "Be", "Be", "Be", "Be", "Be", "Be", "Be", "Be", "Be", "Be"], "cartesian_positions_angstrom": [[-0.956, 6.819, -16.084], [1.43, 3.324, -16.028], [-4.497, 3.978, -16.044], [-3.306, 10.007, -15.976], [-2.481, 2.949, -15.99], [1.079, 5.707, -15.971], [-0.642, 4.254, -15.982], [-2.99, 7.729, -15.944], [-0.393, 1.893, -15.976], [-4.786, 6.256, -15.929], [-2.676, 5.383, -15.804], [-0.512, 5.636, -14.403], [-1.959, 4.024, -14.24], [-1.925, 1.799, -14.166], [-0.629, 8.031, -14.185], [-0.016, 2.932, -14.098], [1.499, 4.567, -13.882], [-2.973, 8.45, -13.58], [-3.483, 9.966, -13.419], [-5.18, 5.102, -13.171], [-1.41, 8.838, -13.06], [0.997, 3.329, -13.049], [-2.163, 5.685, -12.764], [-3.218, 7.435, -12.398], [-0.52, 0.711, -12.389], [0.249, 6.067, -12.243], [-1.661, 3.157, -12.213], [-5.431, 6.141, -12.005], [-4.774, 7.668, -11.903], [-1.846, 7.962, -11.748], [1.611, 3.104, -10.394], [-1.64, 8.499, -10.317], [1.574, 5.197, -10.346], [-1.514, 5.357, -10.348], [-1.595, 3.299, -10.296], [-4.881, 5.265, -10.189], [-3.213, 5.848, -9.376], [-3.198, 2.585, -9.372], [-0.054, 0.57, -9.289], [-0.009, 2.565, -9.368], [-3.281, 7.835, -9.33], [0.035, 5.844, -9.206], [-3.241, 3.24, -7.51], [-3.222, 5.216, -7.489], [-3.243, 8.444, -7.479], [0.001, 3.195, -7.492], [-3.261, 10.429, -7.424], [-0.001, 5.175, -7.394], [-4.848, 5.831, -6.548], [-1.633, 5.851, -6.521], [1.617, 5.845, -6.492], [-1.606, 7.829, -6.548], [-1.632, 2.594, -6.55], [-4.863, 7.806, -6.536], [-1.623, 5.224, -4.657], [-1.62, 3.245, -4.683], [-4.855, 5.226, -4.668], [-1.619, 8.471, -4.681], [1.621, 5.216, -4.639], [1.619, 3.237, -4.678], [-3.239, 2.62, -3.74], [0.0, 5.866, -3.74], [-3.239, 7.846, -3.74], [-3.239, 5.866, -3.74], [0.0, 2.62, -3.74], [0.0, 0.64, -3.74], [0.0, 5.233, -1.87], [0.0, 3.253, -1.87], [-3.239, 5.233, -1.87], [-3.239, 3.253, -1.87], [0.0, 0.008, -1.87], [-3.239, 8.479, -1.87], [-1.619, 2.62, -0.935], [1.619, 5.866, -0.935], [-1.619, 7.846, -0.935], [-1.619, 5.866, -0.935], [1.619, 2.62, -0.935], [-4.858, 5.866, -0.935], [1.619, 5.233, 0.935], [1.619, 3.253, 0.935], [-1.619, 5.233, 0.935], [-1.619, 3.253, 0.935], [-4.858, 5.233, 0.935], [-1.619, 8.479, 0.935], [0.0, 2.62, 1.87], [0.0, 0.64, 1.87], [-3.239, 2.62, 1.87], [0.0, 5.866, 1.87], [-3.239, 7.846, 1.87], [-3.239, 5.866, 1.87], [0.0, 0.008, 3.74], [-3.239, 8.479, 3.74], [0.0, 5.233, 3.74], [0.0, 3.253, 3.74], [-3.239, 5.233, 3.74], [-3.239, 3.253, 3.74], [1.625, 2.588, 4.649], [-4.868, 5.835, 4.7], [-1.621, 2.619, 4.654], [1.621, 5.867, 4.657], [-1.62, 7.872, 4.709], [-1.615, 5.892, 4.637], [1.561, 5.196, 6.482], [-1.576, 5.231, 6.48], [-4.863, 5.214, 6.588], [-1.588, 3.245, 6.519], [1.64, 3.219, 6.521], [-1.608, 8.462, 6.632], [-3.206, 5.879, 7.367], [0.026, 2.602, 7.432], [0.004, 5.877, 7.442], [0.05, 7.854, 7.51], [-3.245, 7.836, 7.54], [-0.048, 0.57, 7.509], [2.743, 5.252, 8.893], [-2.772, 5.29, 9.207], [-3.772, 8.913, 9.277], [0.06, 3.221, 9.306], [-2.624, 3.227, 9.364], [-0.264, 5.659, 9.447], [1.753, 6.09, 9.731], [-1.258, 2.54, 9.886], [1.381, 3.254, 10.059], [-3.772, 3.205, 10.444], [-2.676, 8.925, 10.449], [-4.564, 5.601, 10.701], [-1.905, 6.754, 10.743], [1.764, 6.006, 11.342], [-1.082, 2.352, 11.527], [0.298, 2.404, 12.3], [1.986, 3.845, 12.344], [-1.968, 3.336, 12.415], [-0.487, 7.088, 12.492], [-5.912, 5.122, 12.479], [-2.44, 8.042, 12.477], [-0.031, 4.922, 12.441], [-4.2, 6.722, 12.547], [-3.915, 4.19, 12.551], [-2.222, 5.639, 12.528], [-2.024, 9.279, 14.272], [-5.635, 6.51, 14.246], [-1.157, 2.242, 14.348], [-3.189, 3.082, 14.301], [-3.829, 7.947, 14.248], [0.617, 3.66, 14.206], [-1.431, 4.55, 14.221], [-3.525, 5.496, 14.296], [2.351, 5.108, 14.197], [0.297, 6.057, 14.277], [-1.792, 6.938, 14.301], [-5.993, 5.222, 16.054], [0.193, 2.409, 16.055], [-1.879, 3.348, 16.083], [-3.925, 4.25, 16.073], [1.956, 3.818, 16.047], [-0.102, 4.752, 16.063], [-2.161, 5.69, 16.061], [-4.233, 6.646, 16.044], [1.663, 6.188, 16.031], [-0.409, 7.131, 16.091], [-2.477, 8.067, 16.054], [-2.039, 9.307, 17.837], [-5.585, 6.474, 17.85], [-1.162, 2.212, 17.844], [-3.218, 3.146, 17.872], [-3.809, 7.893, 17.844], [0.604, 3.638, 17.847], [-1.459, 4.599, 17.839], [-3.52, 5.527, 17.858], [2.378, 5.057, 17.841], [0.314, 6.018, 17.876], [-1.751, 6.951, 17.859], [-6.001, 5.189, 19.63], [0.19, 2.386, 19.634], [-1.875, 3.366, 19.617], [-3.943, 4.252, 19.627], [1.942, 3.799, 19.642], [-0.102, 4.791, 19.661], [-2.173, 5.714, 19.635], [-4.245, 6.63, 19.642], [1.682, 6.18, 19.632], [-0.376, 7.129, 19.708], [-2.47, 8.055, 19.623]]}}, {"contact_face": "(10-10)", "contact_strains_percent": [6.8, -1.7], "area_angstrom2": 50.8, "formula": "Be73O48Zn42", "electron_barrier_eV": -0.47, "hole_barrier_eV": 2.96, "interface_energy_J_per_m2": -2.2, "rough_electron_barriers_at_the_semiconductors_upper_and_lower_faces_from_the_field_in_its_middle_eV": [-0.66, -0.27], "depth_of_the_deepest_atom_whose_bonding_differs_from_the_bulks_angstrom": 4.0, "k_mesh": [4, 4, 1], "largest_force_eV_per_angstrom": 0.087, "relaxation_settled": true, "thickest_mixed_layer_angstrom": 2.4, "contact_atoms": 73, "contact_atoms_over_3.6_angstrom_from_the_semiconductors": 32, "structure_from_the_learned_potential": {"lattice_angstrom": [[3.239, 5.226, 0.0], [-6.478, 5.226, 0.0], [0.38, -2.693, 33.08]], "species": ["Be", "Be", "Be", "Be", "Be", "Be", "Be", "Be", "Be", "Be", "Be", "Be", "Be", "Be", "Be", "Be", "Be", "O", "Be", "O", "Be", "Be", "O", "Be", "Be", "Be", "O", "O", "Be", "O", "O", "Zn", "O", "Zn", "Zn", "Zn", "O", "Zn", "O", "Zn", "O", "O", "O", "O", "Zn", "Zn", "Zn", "Zn", "O", "Zn", "O", "Zn", "O", "Zn", "O", "Zn", "O", "Zn", "O", "Zn", "O", "Zn", "O", "Zn", "O", "Zn", "O", "Zn", "O", "Zn", "O", "Zn", "O", "Zn", "O", "Zn", "O", "Zn", "O", "Zn", "O", "Zn", "O", "Zn", "O", "Zn", "O", "Zn", "O", "Zn", "O", "Zn", "O", "Zn", "O", "Zn", "Zn", "O", "Zn", "O", "O", "O", "O", "Zn", "Zn", "Zn", "O", "Be", "Be", "O", "O", "O", "Zn", "O", "Be", "Be", "Be", "Zn", "Be", "Zn", "Be", "Be", "Be", "Be", "Be", "Be", "Be", "Be", "Be", "Be", "Be", "Be", "Be", "Be", "Be", "Be", "Be", "Be", "Be", "Be", "Be", "Be", "Be", "Be", "Be", "Be", "Be", "Be", "Be", "Be", "Be", "Be", "Be", "Be", "Be", "Be", "Be", "Be", "Be", "Be", "Be", "Be", "Be"], "cartesian_positions_angstrom": [[0.452, 2.351, -14.571], [-4.905, 4.092, -14.468], [-1.646, 1.471, -14.465], [-0.597, 5.808, -14.464], [-2.737, 4.977, -14.439], [-3.894, 8.411, -14.395], [-1.141, 7.534, -13.311], [-2.156, 3.198, -13.255], [-5.444, 5.916, -13.206], [-0.025, 4.058, -13.218], [-3.186, 6.756, -13.164], [2.02, 4.926, -13.142], [-3.874, 4.444, -12.591], [-2.656, 8.953, -12.561], [0.529, 6.368, -12.526], [-1.65, 5.361, -12.472], [-0.559, 1.911, -12.424], [-5.56, 6.686, -11.723], [1.526, 2.963, -11.713], [-4.908, 4.228, -11.245], [-1.189, 7.968, -11.166], [-1.752, 3.34, -11.132], [-1.681, 4.906, -10.85], [-5.272, 5.575, -10.377], [-2.693, 5.958, -10.365], [-0.586, 5.89, -10.303], [1.632, 3.482, -10.224], [-1.652, 7.132, -9.945], [1.772, 5.009, -9.832], [-3.926, 5.92, -9.487], [-0.092, 0.41, -9.444], [-0.218, 2.62, -9.426], [0.48, 5.666, -9.249], [-2.635, 2.548, -9.172], [-3.456, 7.862, -9.14], [-3.327, 5.173, -7.526], [0.029, 3.133, -7.513], [-6.469, 5.256, -7.444], [-3.221, 3.21, -7.472], [0.009, 5.106, -7.37], [-3.234, 8.49, -7.392], [-1.666, 5.8, -6.653], [-4.856, 5.84, -6.541], [1.618, 5.831, -6.524], [-1.599, 7.784, -6.538], [-1.589, 2.58, -6.48], [-4.859, 7.811, -6.473], [-1.628, 5.251, -4.675], [-1.615, 3.27, -4.679], [-4.858, 5.207, -4.638], [-1.614, 8.451, -4.702], [1.623, 5.225, -4.624], [1.616, 3.253, -4.661], [-3.239, 2.62, -3.74], [0.0, 5.866, -3.74], [-3.239, 7.846, -3.74], [-3.239, 5.866, -3.74], [0.0, 2.62, -3.74], [0.0, 0.64, -3.74], [0.0, 5.233, -1.87], [0.0, 3.253, -1.87], [-3.239, 5.233, -1.87], [-3.239, 3.253, -1.87], [0.0, 0.008, -1.87], [-3.239, 8.479, -1.87], [-1.619, 2.62, -0.935], [1.619, 5.866, -0.935], [-1.619, 7.846, -0.935], [-1.619, 5.866, -0.935], [1.619, 2.62, -0.935], [-4.858, 5.866, -0.935], [1.619, 5.233, 0.935], [1.619, 3.253, 0.935], [-1.619, 5.233, 0.935], [-1.619, 3.253, 0.935], [-4.858, 5.233, 0.935], [-1.619, 8.479, 0.935], [0.0, 2.62, 1.87], [0.0, 0.64, 1.87], [-3.239, 2.62, 1.87], [0.0, 5.866, 1.87], [-3.239, 7.846, 1.87], [-3.239, 5.866, 1.87], [0.0, 0.008, 3.74], [-3.239, 8.479, 3.74], [0.0, 5.233, 3.74], [0.0, 3.253, 3.74], [-3.239, 5.233, 3.74], [-3.239, 3.253, 3.74], [1.612, 2.683, 4.672], [-4.845, 5.918, 4.615], [-1.613, 2.603, 4.644], [1.627, 5.85, 4.738], [-1.624, 7.791, 4.616], [-1.638, 5.835, 4.736], [-4.881, 4.949, 6.2], [-1.525, 5.215, 6.562], [1.65, 3.277, 6.553], [1.705, 5.254, 6.623], [-1.629, 3.261, 6.552], [-1.667, 8.297, 6.64], [0.185, 0.724, 7.42], [0.039, 5.826, 7.541], [0.013, 2.764, 7.494], [0.054, 7.772, 7.492], [-3.326, 7.767, 7.58], [-3.582, 5.688, 7.733], [-5.121, 5.665, 8.33], [-3.293, 4.86, 9.152], [-3.854, 8.501, 9.328], [-2.71, 3.39, 9.347], [-0.014, 3.436, 9.419], [0.093, 5.599, 9.575], [-4.912, 4.781, 9.567], [-2.607, 8.83, 10.115], [-1.367, 3.714, 10.161], [1.336, 3.09, 10.163], [-0.804, 1.01, 10.198], [-0.106, 7.73, 10.583], [-2.08, 6.381, 10.653], [-4.482, 5.599, 10.906], [0.468, 1.466, 12.07], [-3.951, 7.461, 12.089], [-1.759, 8.362, 12.096], [1.332, 5.743, 12.08], [-0.804, 4.886, 12.148], [-2.906, 4.122, 12.177], [-1.292, 2.736, 12.602], [-3.423, 9.686, 12.641], [0.91, 3.605, 12.688], [-0.219, 7.068, 12.779], [-2.37, 6.176, 12.928], [-4.561, 5.295, 12.932], [-0.727, 0.982, 13.996], [0.3, 5.314, 14.04], [-2.896, 7.955, 14.076], [-5.042, 7.093, 14.068], [-1.867, 4.426, 14.099], [-4.011, 3.555, 14.137], [-5.627, 4.88, 14.72], [-2.36, 2.279, 14.673], [1.947, 4.027, 14.667], [-3.453, 5.758, 14.756], [-1.286, 6.642, 14.76], [-0.199, 3.157, 14.649], [-1.848, 8.373, 16.071], [1.396, 5.766, 15.986], [-3.999, 7.504, 16.03], [-2.911, 4.012, 16.056], [-0.761, 4.879, 16.028], [0.326, 1.415, 15.998], [-3.485, 9.673, 16.618], [-0.212, 7.076, 16.672], [0.863, 3.58, 16.622], [-4.54, 5.321, 16.653], [-2.382, 6.196, 16.687], [-1.285, 2.71, 16.613], [-2.933, 7.925, 17.999], [0.354, 5.32, 17.956], [-5.067, 7.052, 17.961], [-3.984, 3.616, 18.011], [-1.832, 4.436, 17.94], [-0.754, 0.975, 17.924]]}, "structure_relaxed_in_r2scan": {"lattice_angstrom": [[3.239, 5.226, 0.0], [-6.478, 5.226, 0.0], [0.575, -2.81, 33.169]], "species": ["Be", "Be", "Be", "Be", "Be", "Be", "Be", "Be", "Be", "Be", "Be", "Be", "Be", "Be", "Be", "Be", "Be", "O", "Be", "O", "Be", "Be", "O", "Be", "Be", "Be", "O", "O", "Be", "O", "O", "Zn", "O", "Zn", "Zn", "Zn", "O", "Zn", "O", "Zn", "O", "O", "O", "O", "Zn", "Zn", "Zn", "Zn", "O", "Zn", "O", "Zn", "O", "Zn", "O", "Zn", "O", "Zn", "O", "Zn", "O", "Zn", "O", "Zn", "O", "Zn", "O", "Zn", "O", "Zn", "O", "Zn", "O", "Zn", "O", "Zn", "O", "Zn", "O", "Zn", "O", "Zn", "O", "Zn", "O", "Zn", "O", "Zn", "O", "Zn", "O", "Zn", "O", "Zn", "O", "Zn", "Zn", "O", "Zn", "O", "O", "O", "O", "Zn", "Zn", "Zn", "O", "Be", "Be", "O", "O", "O", "Zn", "O", "Be", "Be", "Be", "Zn", "Be", "Zn", "Be", "Be", "Be", "Be", "Be", "Be", "Be", "Be", "Be", "Be", "Be", "Be", "Be", "Be", "Be", "Be", "Be", "Be", "Be", "Be", "Be", "Be", "Be", "Be", "Be", "Be", "Be", "Be", "Be", "Be", "Be", "Be", "Be", "Be", "Be", "Be", "Be", "Be", "Be", "Be", "Be", "Be", "Be"], "cartesian_positions_angstrom": [[0.384, 2.315, -14.555], [-4.938, 4.035, -14.421], [-1.651, 1.447, -14.477], [-0.682, 5.761, -14.491], [-2.773, 4.917, -14.455], [-4.019, 8.33, -14.28], [-1.174, 7.475, -13.259], [-2.25, 3.126, -13.168], [-5.489, 5.953, -13.125], [-0.068, 4.015, -13.249], [-3.234, 6.668, -13.095], [2.004, 4.885, -13.142], [-3.922, 4.476, -12.544], [-2.708, 8.898, -12.493], [0.48, 6.207, -12.682], [-1.665, 5.344, -12.471], [-0.649, 1.909, -12.31], [-5.682, 6.718, -11.673], [1.517, 2.972, -11.734], [-5.035, 4.267, -11.253], [-0.942, 8.275, -10.811], [-1.891, 3.462, -11.03], [-1.654, 5.041, -10.867], [-5.331, 5.618, -10.378], [-2.803, 6.13, -10.667], [-0.797, 5.969, -10.014], [1.6, 3.532, -10.23], [-1.75, 7.226, -9.968], [1.728, 5.06, -9.833], [-3.941, 5.974, -9.59], [-0.123, 0.408, -9.416], [-0.208, 2.686, -9.491], [0.457, 5.762, -9.234], [-2.626, 2.717, -9.156], [-3.501, 7.896, -9.147], [-3.335, 5.214, -7.634], [0.049, 3.163, -7.514], [-6.464, 5.278, -7.457], [-3.199, 3.255, -7.406], [0.032, 5.128, -7.358], [-3.233, 8.506, -7.385], [-1.672, 5.82, -6.684], [-4.838, 5.85, -6.558], [1.633, 5.855, -6.503], [-1.593, 7.801, -6.546], [-1.562, 2.607, -6.482], [-4.854, 7.82, -6.477], [-1.633, 5.261, -4.705], [-1.611, 3.282, -4.662], [-4.854, 5.211, -4.663], [-1.617, 8.455, -4.693], [1.624, 5.224, -4.627], [1.617, 3.252, -4.653], [-3.239, 2.62, -3.74], [0.0, 5.866, -3.74], [-3.239, 7.846, -3.74], [-3.239, 5.866, -3.74], [0.0, 2.62, -3.74], [0.0, 0.64, -3.74], [0.0, 5.233, -1.87], [0.0, 3.253, -1.87], [-3.239, 5.233, -1.87], [-3.239, 3.253, -1.87], [0.0, 0.008, -1.87], [-3.239, 8.479, -1.87], [-1.619, 2.62, -0.935], [1.619, 5.866, -0.935], [-1.619, 7.846, -0.935], [-1.619, 5.866, -0.935], [1.619, 2.62, -0.935], [-4.858, 5.866, -0.935], [1.619, 5.233, 0.935], [1.619, 3.253, 0.935], [-1.619, 5.233, 0.935], [-1.619, 3.253, 0.935], [-4.858, 5.233, 0.935], [-1.619, 8.479, 0.935], [0.0, 2.62, 1.87], [0.0, 0.64, 1.87], [-3.239, 2.62, 1.87], [0.0, 5.866, 1.87], [-3.239, 7.846, 1.87], [-3.239, 5.866, 1.87], [0.0, 0.008, 3.74], [-3.239, 8.479, 3.74], [0.0, 5.233, 3.74], [0.0, 3.253, 3.74], [-3.239, 5.233, 3.74], [-3.239, 3.253, 3.74], [1.619, 2.698, 4.694], [-4.85, 5.931, 4.607], [-1.619, 2.583, 4.618], [1.622, 5.844, 4.707], [-1.632, 7.847, 4.685], [-1.639, 5.882, 4.692], [-4.925, 5.124, 6.298], [-1.427, 5.199, 6.474], [1.54, 3.345, 6.544], [1.584, 5.313, 6.638], [-1.705, 3.289, 6.465], [-1.763, 8.443, 6.651], [0.024, 0.753, 7.435], [-0.036, 5.914, 7.518], [-0.1, 2.759, 7.433], [-0.044, 7.828, 7.48], [-3.417, 8.014, 7.673], [-3.878, 6.055, 7.796], [-5.354, 5.856, 8.455], [-3.399, 5.272, 9.068], [-3.941, 8.757, 9.436], [-2.812, 3.836, 8.989], [-0.167, 3.258, 9.363], [0.188, 5.957, 10.161], [-5.034, 5.073, 9.73], [-2.717, 9.103, 10.283], [-1.434, 4.154, 9.786], [1.177, 3.6, 10.113], [-1.157, 2.057, 10.822], [-0.15, 8.237, 10.277], [-2.093, 6.531, 10.64], [-4.185, 5.408, 11.073], [0.533, 1.233, 12.303], [-3.805, 7.296, 12.219], [-1.575, 8.321, 12.114], [1.559, 5.494, 12.186], [-0.63, 4.718, 12.099], [-2.742, 3.871, 12.208], [-1.108, 2.559, 12.994], [-3.281, 9.48, 12.856], [1.044, 3.399, 12.787], [-0.09, 6.893, 12.891], [-2.22, 5.998, 12.978], [-4.396, 5.13, 13.07], [-0.598, 0.77, 14.183], [0.426, 5.123, 14.12], [-2.726, 7.78, 14.189], [-4.901, 6.935, 14.232], [-1.713, 4.273, 14.188], [-3.85, 3.375, 14.217], [-5.474, 4.706, 14.862], [-2.216, 2.107, 14.847], [2.106, 3.856, 14.812], [-3.306, 5.586, 14.891], [-1.144, 6.462, 14.887], [-0.064, 2.984, 14.822], [-1.705, 8.204, 16.184], [1.526, 5.578, 16.131], [-3.841, 7.35, 16.169], [-2.773, 3.844, 16.187], [-0.628, 4.716, 16.135], [0.469, 1.243, 16.147], [-3.334, 9.51, 16.746], [-0.074, 6.904, 16.801], [1.002, 3.421, 16.71], [-4.391, 5.15, 16.775], [-2.248, 6.031, 16.81], [-1.151, 2.537, 16.749], [-2.768, 7.763, 18.128], [0.475, 5.123, 18.07], [-4.909, 6.915, 18.08], [-3.851, 3.438, 18.157], [-1.696, 4.291, 18.09], [-0.608, 0.806, 18.04]]}}], "notes_on_the_results": {"notes": ["in cells 1 and 2 one or more of the contact's atoms have at least four O neighbours, as in their oxide, which the mixed layer's thickness can miss; the barrier is that of this reacted interface", "in cell 2 the two interfaces together hold much more O than the semiconductor's formula gives, as the search could add and remove atoms; a real contact with less O to draw on could have another barrier", "at electron barriers under 0.37 eV the Fermi level is inside r²SCAN's own conduction band, whose electrons may hold the barrier up", "in all of its cells the two crystals have mixed, so the interface isn't abrupt: the barrier there is that of the mixed layer found, and not of the contact's own crystal and face, and the interface energy includes the heat of that reaction, as far as this thin cell and short search let it go", "the search could add or remove atoms at the chemical potentials given, as if from a reservoir, and the interface energy includes what that gained; had the two crystals been their only source, with pure elements left over, the same cells would give −0.62 J/m², or less if those elements reacted in turn"]}, "run_times": ["structure search with the learned potential PET-MAD, 4 runs (163 to 263 atoms): 925 to 1,603 s each on 16 vCPUs (AMD EPYC).", "r²SCAN relaxation in our DFT code, 2 runs (163 to 183 atoms): 76 to 209 s each on 16 vCPUs (AMD EPYC).", "r²SCAN single point in our DFT code (183 atoms): 795 s on 16 vCPUs (AMD EPYC).", "r²SCAN single point in our DFT code (163 atoms): 148 s on 16 vCPUs (Intel Xeon)."]}